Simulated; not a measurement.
{"formula": "TiVZn", "space_group": "P2_1/m", "property": "altermagnetism and spin splitting", "method": {"name": "r²SCAN", "program": "dft", "known_error": "Its classing of a given order agreed with a second analysis for all 137 antiferromagnets in our tests, so it is as sure as the calculated order and structure."}, "notes": ["The remaining notes are on the crystal's structure and ground state.", "r²SCAN can give a metal moments that are too large, or that the real one lacks, and can choose the wrong order."], "values": {"is_altermagnet": false, "largest_spin_moment_within_a_sphere_μB": 1.31}, "structure": {"cell": {"a": 2.81, "b": 4.318, "c": 7.423, "beta": 94.25}, "sites": [["Ti", "2e", 0.0059, 0.25, 0.2462], ["V", "2e", 0.664, 0.25, 0.5688], ["Zn", "2e", 0.462, 0.25, 0.9084]], "relaxed_in": "r²SCAN", "starting_structure": "a calculated one from the Alexandria database"}, "ground_state": {"method": "r²SCAN", "program": "dft", "energy_above_hull_meV_per_atom": 44, "magnetic_order": "antiferromagnetic"}, "notes_on_the_results": {"notes": ["In the calculated order, spins are opposed in all of the V–V pairs at 2.53 Å and in all at 2.81 Å. The real crystal's pattern can be another.", "It isn't an altermagnet, since a translation takes one spin's atoms to the other's, which makes the two spins' bands the same at every k-point. None of the orders that were searched is one."]}}